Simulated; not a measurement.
{"formula": "NiTeO4", "space_group": "Imma", "property": "phonon spectrum", "method": {"name": "harmonic phonons by finite displacements in r²SCAN+U", "program": "The DFT code for the forces and phonopy 4.13 for the interpolation, with our own scripts for the force constants and sums", "known_error": "In our tests of r²SCAN on magnetic insulators, mostly with a U, the highest optical frequency at Γ, without any longitudinal shift, was typically 1% from the measured one and at worst 35% (17 crystals), and the entropy, which lacks the spins' part, up to 22% too low (4)."}, "notes": ["The force constants are from frozen waves at 5 distinct wavevectors, on a superlattice that is at least 12 Å across.", "The LO–TO splitting is from Born charges and ε∞ found by perturbation theory with PBEsol+U, on the crystal as relaxed in PBEsol+U, with a U of 6.2 eV on Ni, so the longitudinal modes and the highest frequency are less sure than the rest.", "The optical frequencies at Γ are without the shift of the longitudinal modes.", "The sums over the modes are given whether or not the crystal survives to each temperature, and leave out anharmonicity, thermal expansion and the spins' part.", "An instability between the calculated wavevectors could be missed, as could a weak one to a uniform strain.", "The Debye temperature is that of a Debye spectrum with the same mean frequency, and can lie far from the usual one, which rests on the sound waves.", "The dispersion's lines are in the reciprocal axes of the conventional cell, and run from Γ up to the wave that doubles the primitive cell. A point with * is interpolated, which is least sure for the lowest branches, and can make a real mode imaginary. At ζ = 0 the longitudinal modes have their shift for that direction.", "Wavevectors q are in the reciprocal axes of the conventional cell.", "The values leave out spin–orbit coupling.", "The remaining notes are on the crystal's structure and ground state.", "In our tests on oxides of divalent Mn or Ni, the gap in r²SCAN with a U was mostly too narrow, by up to 1.8 eV.", "r²SCAN+U can choose the wrong magnetic order, or give one to a crystal that really has none."], "caution": "The crystal's structure or ground state is in some doubt; see the notes after the results.", "values": {"has_imaginary_modes": false, "highest_frequency_cm-1": 749, "optical_frequencies_at_gamma_cm-1": [104, 112, 134, 211, 212, 242, 257, 266, 273, 305, 343, 349, 353, 358, 366, 391, 414, 430, 453, 464, 487, 489, 510, 513, 516, 525, 575, 578, 584, 667, 678, 697, 707], "highest_longitudinal_frequency_at_gamma_cm-1": 749, "frequencies_at_zone_boundary_cm-1": {"q = (1/2, 0, 1/2)": [49, 51, 101, 118, 147, 163, 181, 184, 234, 259, 264, 298, 316, 329, 347, 361, 365, 370, 388, 413, 459, 459, 477, 488, 489, 509, 518, 520, 538, 569, 587, 602, 665, 685, 694, 727], "q = (0, 1/2, 1/2)": [58, 62, 114, 123, 136, 168, 199, 206, 238, 249, 261, 284, 322, 327, 333, 345, 366, 373, 435, 439, 445, 456, 473, 487, 493, 497, 533, 550, 551, 555, 579, 591, 676, 679, 708, 724], "q = (0, 0, 1)": [67, 68, 120, 131, 134, 174, 186, 203, 205, 247, 278, 303, 304, 322, 329, 341, 357, 393, 417, 442, 455, 464, 467, 472, 501, 507, 510, 512, 567, 573, 583, 594, 664, 690, 700, 736], "q = (1/2, 1/2, 0)": [73, 73, 127, 127, 170, 170, 181, 181, 231, 231, 302, 302, 306, 306, 346, 346, 370, 370, 435, 435, 452, 452, 479, 479, 495, 495, 526, 526, 576, 576, 580, 580, 677, 677, 708, 708]}, "dispersion_cm-1": {"(ζ, 0, 0)": {"ζ = 0": [0, 0, 0, 104, 112, 134, 211, 212, 242, 257, 273, 281, 305, 343, 349, 353, 360, 366, 391, 430, 453, 454, 464, 487, 489, 510, 513, 516, 525, 575, 584, 623, 667, 678, 697, 707], "ζ = 1/2*": [58, 84, 97, 113, 137, 160, 164, 192, 233, 252, 290, 290, 317, 319, 352, 354, 361, 379, 388, 424, 455, 463, 463, 487, 496, 511, 514, 516, 542, 571, 581, 610, 666, 690, 694, 716], "ζ = 1": [67, 68, 120, 131, 134, 174, 186, 203, 205, 247, 278, 303, 304, 322, 329, 341, 357, 393, 417, 442, 455, 464, 467, 472, 501, 507, 510, 512, 567, 573, 583, 594, 664, 690, 700, 736]}, "(0, ζ, 0)": {"ζ = 0": [0, 0, 0, 104, 115, 134, 211, 212, 257, 266, 269, 273, 305, 343, 349, 353, 358, 366, 414, 430, 445, 453, 487, 489, 510, 513, 516, 525, 575, 578, 584, 605, 667, 678, 707, 709], "ζ = 1/2*": [74, 98, 104, 107, 119, 166, 196, 211, 229, 256, 281, 291, 304, 308, 343, 352, 363, 384, 421, 438, 455, 464, 466, 480, 497, 501, 506, 548, 560, 568, 584, 606, 671, 683, 701, 723], "ζ = 1": [67, 68, 120, 131, 134, 174, 186, 203, 205, 247, 278, 303, 304, 322, 329, 341, 357, 393, 417, 442, 455, 464, 467, 472, 501, 507, 510, 512, 567, 573, 583, 594, 664, 690, 700, 736]}, "(0, 0, ζ)": {"ζ = 0": [0, 0, 0, 104, 112, 134, 211, 212, 242, 266, 272, 273, 305, 343, 349, 353, 358, 386, 391, 414, 453, 464, 473, 487, 489, 510, 513, 516, 525, 577, 578, 584, 667, 678, 697, 749], "ζ = 1/2*": [56, 59, 87, 118, 120, 132, 201, 207, 231, 256, 280, 292, 299, 321, 337, 359, 366, 391, 397, 423, 458, 460, 474, 481, 490, 509, 516, 519, 539, 574, 581, 590, 664, 692, 696, 740], "ζ = 1": [67, 68, 120, 131, 134, 174, 186, 203, 205, 247, 278, 303, 304, 322, 329, 341, 357, 393, 417, 442, 455, 464, 467, 472, 501, 507, 510, 512, 567, 573, 583, 594, 664, 690, 700, 736]}}, "density_of_states": {"bin_width_cm-1": 40, "percent_of_modes": [0, 4, 6, 6, 5, 4, 5, 7, 8, 6, 5, 9, 11, 5, 8, 1, 4, 6, 2]}, "mean_frequency_cm-1": 389, "mean_frequency_by_element_cm-1": {"Ni": 228, "Te": 239, "O": 467}, "debye_temperature_of_the_mean_frequency_K": 746, "widest_gap_cm-1": 41, "branch_groups": [{"branches": 32, "range_cm-1": [0, 623], "kinetic_energy_percent": {"O": 64, "Ni": 19, "Te": 18}}, {"branches": 4, "range_cm-1": [664, 749], "kinetic_energy_percent": {"O": 91}}], "zero_point_energy_meV_per_atom": 72.3, "vibrational_free_energy_meV_per_atom": {"50 K": 72, "100 K": 71, "200 K": 63, "298 K": 49, "600 K": -29, "1000 K": -188}, "vibrational_entropy_J_per_K_mol_atoms": {"50 K": 1.1, "100 K": 3.9, "200 K": 10.7, "298 K": 17.1, "600 K": 31.8, "1000 K": 43.9}, "isochoric_heat_capacity_J_per_K_mol_atoms": {"50 K": 2.3, "100 K": 6.2, "200 K": 13.8, "298 K": 18.3, "600 K": 22.9, "1000 K": 24.2}, "isochoric_specific_heat_at_298_K_J_per_g_K": 0.439, "mean_on_site_force_constant_N_per_m": {"Ni": 215, "Te": 673, "O": 227}, "rms_displacement_along_one_axis_at_298_K_Å": {"Ni": 0.076, "Te": 0.066, "O": 0.081}, "rms_displacement_along_one_axis_at_0_K_Å": {"Ni": 0.04, "Te": 0.03, "O": 0.053}, "rms_displacement_by_axis_at_298_K_Å": {"Ni": {"a": 0.076, "b": 0.076, "c": 0.075}, "Te": {"a": 0.075, "b": 0.054, "c": 0.067}, "O": {"a": 0.084, "b": 0.076, "c": 0.082}}}, "structure": {"cell": {"a": 6.013, "b": 6.079, "c": 8.602}, "sites": [["Ni", "4c", 0.25, 0.25, 0.25], ["Te", "4a", 0, 0, 0], ["O", "8h", 0, 0.0224, 0.2174], ["O", "8i", 0.2192, 0.25, 0.0024]], "relaxed_in": "r²SCAN+U (U = 2.4 eV on Ni)", "starting_structure": "a calculated one from the Alexandria database"}, "ground_state": {"method": "r²SCAN+U", "program": "dft", "energy_above_hull_meV_per_atom": 169, "magnetic_order": "antiferromagnetic"}, "notes_on_the_results": {"notes": ["The zone's boundary is listed only where a wave doubles the cell. The softest mode there has 64% of its kinetic energy on Te, 22% on O and 14% on Ni, and moves the atoms mostly along b.", "The forces are those of its calculated antiferromagnetic order at 0 K.", "The remaining notes are on the crystal's structure and ground state.", "The crystal lies 169 meV per atom above another structure of this formula, one from the Materials Project in space group P2_1/c."]}, "run_times": {"this_property": ["r²SCAN+U single point, 56 runs (spin-polarised): from 21 s to 2.9 min (both of those: 24 atoms, 108 k-points) on 16 vCPUs, summing to 67 min.", "PBEsol+U single point (24 atoms, 36 k-points, spin-polarised): 23 s on 4 vCPUs (Intel Xeon).", "PBEsol+U single point (24 atoms, 108 k-points, spin-polarised): 14 s on 16 vCPUs (Intel Xeon).", "PBEsol+U relaxation (24 atoms, 36 k-points, spin-polarised, 5 steps): 12 s on 16 vCPUs (Intel Xeon).", "PBEsol+U single point with band energies, 2 runs (24 atoms, 108 k-points, spin-polarised): 17 s (bands at 15 k-points) and 37 s (bands at 72 k-points) on 16 vCPUs (Intel Xeon).", "PBEsol+U DFPT permittivity and Born charges with their ground state (24 atoms, 72 k-points, further k-points of its own for the field's response, spin-polarised): 97 s on 16 vCPUs (Intel Xeon).", "phonopy, phonon spectrum and thermal properties from given force constants (12 atoms): 14 s on 4 vCPUs (Intel Xeon).", "phonopy, phonon density of states from given force constants (12 atoms): 2 s on 4 vCPUs (AMD EPYC).", "phonopy, phonon dispersion from given force constants (12 atoms): 1 s on 4 vCPUs (AMD EPYC).", "Together these used 19 vCPU-hours."]}}